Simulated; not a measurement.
{"formula": "Ag3SiS4", "space_group": "I-42m", "property": "Bader charges", "method": {"name": "r²SCAN, with Bader's analysis of the density", "program": "our DFT code", "known_error": "In our tests on over 100 crystals, our DFT code's and VASP's mean charges of an element differed by 0.01 e in the median, and by about 0.3 e at most, in perchlorates, where our DFT code's match a calculation with all the electrons."}, "notes": ["A Bader charge is not an oxidation state: in a salt it's usually smaller, and in an alloy it also counts how the atoms share the space.", "Our own script averages the atoms' charges, and gives any maximum of the density on a bond between two like atoms of a non-metal or metalloid to those atoms.", "Electrons between the atoms, as in an electride, count as an atom's unless the density has a maximum there."], "values": {"mean_charges_e": {"Ag": 0.49, "Si": 2.68, "S": -1.04}, "mean_basin_volumes_Å3": {"Ag": 21.4, "Si": 5.8, "S": 25.9}}, "structure": {"cell": {"a": 5.604, "c": 11.065}, "sites": [["Ag", "2a", 0, 0, 0], ["Ag", "4d", 0, 0.5, 0.25], ["Si", "2b", 0, 0, 0.5], ["S", "8i", 0.2194, 0.2194, 0.389]], "relaxed_in": "r²SCAN", "starting_structure": "a calculated one from the Open Quantum Materials Database"}, "ground_state": {"method": "r²SCAN", "program": "our DFT code", "energy_above_hull_meV_per_atom": 30, "magnetic_order": "none"}, "run_times": {"this_property": ["Our DFT code, r²SCAN single point with Bader charges (8 atoms, 600 k-points): 25 s on 4 vCPUs (AMD EPYC)."]}}